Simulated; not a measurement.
{"formula": "Y8RhZn2", "space_group": "C2/m", "property": "magnetic ordering temperature, exchange couplings and magnons", "method": {"name": "r²SCAN linear response, with a classical Monte Carlo", "program": "The DFT code and UppASD 6.0.2"}, "notes": ["The spins are turned slightly, with all the electrons free to relax, and the energy is mapped on E = −Σ J e·e over pairs of unit vectors, so a positive J favours parallel spins.", "The response is on a k-mesh of 360 points, with 122 empty bands and a smearing of 0.1 eV.", "The model leaves out anisotropy, which can hold a collinear order against a small gain.", "The Curie–Weiss temperature is much rougher than an ordering temperature, and can have the wrong sign where couplings compete.", "A coupling's neighbours are the number of such pairs that an atom of its first site has, on average.", "An element's sites are numbered as they come in the structure."], "caution": "Some of these results are doubtful; see the notes after them.", "structure": {"cell": {"a": 17.618, "b": 5.139, "c": 6.718, "beta": 105.05}, "sites": [["Y", "4i", 0.0879, 0, 0.4352], ["Y", "4i", 0.1596, 0, 0.9668], ["Y", "4i", 0.2987, 0, 0.6778], ["Y", "4i", 0.4704, 0, 0.2123], ["Rh", "2a", 0, 0, 0], ["Zn", "4i", 0.3106, 0, 0.2668]], "relaxed_in": "r²SCAN", "starting_structure": "a calculated one from the Alexandria database"}, "values": {"curie_temperature_K": null, "mean_field_temperature_K": null, "curie_weiss_temperature_K": 12, "model_keeps_the_order": false, "magnon_bandwidth_meV": null, "mean_spins_with_what_they_induce_μB": {"Y1": 0.17}, "chief_couplings": [{"pair": "Y1–Y1", "distance_Å": 3.43, "neighbours": 1, "J_meV": 1.79}, {"pair": "Y1–Y1", "distance_Å": 5.14, "neighbours": 2, "J_meV": 0.1}, {"pair": "Y1–Y1", "distance_Å": 6.18, "neighbours": 2, "J_meV": 0.16}, {"pair": "Y1–Y1", "distance_Å": 6.72, "neighbours": 2, "J_meV": 0.11}, {"pair": "Y1–Y1", "distance_Å": 7.8, "neighbours": 2, "J_meV": 0.13}, {"pair": "Y1–Y1", "distance_Å": 8.46, "neighbours": 4, "J_meV": 0.13}, {"pair": "Y1–Y1", "distance_Å": 9.18, "neighbours": 4, "J_meV": -0.07}, {"pair": "Y1–Y1", "distance_Å": 10.28, "neighbours": 2, "J_meV": 0.13}, {"pair": "Y1–Y1", "distance_Å": 10.28, "neighbours": 2, "J_meV": 0.01}]}, "ground_state": {"method": "r²SCAN", "program": "dft", "energy_above_hull_meV_per_atom": 57, "magnetic_order": "ferromagnetic", "kind_of_order_is_decided_in_this_method": false}, "notes_on_the_results": {"notes": ["No d or f shell in it has a moment of over 0.25 μB, so the model takes the atoms with the largest moments for its spins. Such moments needn't act as rigid spins, so its temperatures may be far off.", "In this calculation it is a metal.", "All of one atom's couplings add up to: Y1 +3.01 meV. The model fades them out between 7 and 14 Å, and each sum is of the faded ones, though the chief couplings are given whole.", "Cooled in UppASD, the model ends in another collinear order, 0.46 meV per spin below this order. That gain is 23.6% of the cooled state's energy. In that state the Y1–Y1 pairs at 6.12 Å that are parallel in this order have a mean cosine of −1.00, and the Y1–Y1 pairs at 9.18 Å that are parallel in this order have a mean cosine of −1.00.", "In a classical Monte Carlo (UppASD) the cooled state orders at 10 K, against 15 K in mean field. Since that state isn't the collinear order that was calculated, neither of its temperatures is given as a value. Couplings from small turns may not hold so far from the calculated order, so they suggest only that turning some spins would lower it. Moments this small change their size as they turn, which the model leaves out, so the temperatures may be wrong by a factor of two or more.", "The remaining notes are on the crystal's structure and ground state.", "The magnetic order is undecided, since the lowest states are too close to rank with confidence. DFT often gives a metal weak moments that the real one lacks, so this one's may not be real."]}, "run_times": {"this_property": ["r²SCAN single point (11 atoms, 64 k-points, spin-polarised, light settings): 44 s on 4 vCPUs (Intel Xeon).", "r²SCAN single point with exchange couplings (11 atoms, 360 k-points, spin-polarised): 44 min on 16 vCPUs (Intel Xeon).", "UppASD, classical Heisenberg Monte Carlo temperature scan with the model's ground state (2 spins and 72 couplings per cell, supercells of some thousands of spins): 55 s on 16 vCPUs (AMD EPYC).", "Together these used 12 vCPU-hours."]}}